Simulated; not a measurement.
{"formula": "Au3Zn", "space_group": "Cmce", "property": "optical response and colour of a metal", "method": {"name": "r²SCAN", "program": "dft", "known_error": "In our tests on 21 metals, its reflectance near 633 nm missed the measured one by 4 percentage points in the median, but by 19 to 28 in copper, TiN and AuAl₂, and in an earlier test by 38 in VN."}, "notes": ["The spectrum is that of independent particles, without local fields or spin–orbit coupling. The free electrons' damping isn't calculated, but taken as 0.1 eV. The transitions between bands are smeared by 0.1 eV, and their lifetimes, which would smooth peaks and dips, are left out.", "A reflectance is a flat surface's at normal incidence, and the colour is that of its mirror reflection in daylight. They and ε are means over polarisations. The film is free-standing and has that mean ε, and the sunlight is AM1.5G. The sphere is far smaller than the wavelength, and a value for a range is a mean over photon energy.", "r²SCAN puts the filled d bands of Au too high, so any transitions from them begin too low, in a true metal by some tenths of an eV.", "The lowest plasmon is taken as the first energy at which ε₁ rises through zero with an ε₂ under 2, or under 5 if that zero is sharp."], "structure": {"cell": {"a": 16.634, "b": 5.657, "c": 5.652}, "sites": [["Au", "8d", 0.1189, 0, 0], ["Au", "8e", 0.25, 0.2514, 0.25], ["Au", "8f", 0, 0.1794, 0.3204], ["Zn", "8d", 0.3632, 0, 0]], "relaxed_in": "r²SCAN", "starting_structure": "a measured one from the Crystallography Open Database"}, "values": {"unscreened_plasma_energy_of_free_electrons_eV": 5.15, "least_unscreened_plasma_energy_over_polarisations_eV": 4.94, "polarisation_of_plasmon_and_onset": "none, as they are those of the mean ε", "lowest_plasmon_eV": null, "interband_onset_eV": null, "reflectance_percent": {"450 nm": 59, "550 nm": 65, "633 nm": 81, "650 nm": 83}, "permittivity_at_633_nm": {"ε1": -16, "ε2": 8.0}, "interband_ε2": {"0.5 eV": 153, "0.75 eV": 126, "1 eV": 78, "1.25 eV": 35, "1.5 eV": 17, "2 eV": 7.5, "3 eV": 8.6, "5 eV": 4.7}, "plasmonic_quality_−ε1/ε2_at_633_nm": 2.0, "colour_CIELAB": {"L*": 86, "a*": 7, "b*": 8, "C*": 11}, "sunlight_absorbed_by_an_opaque_piece_percent": 23, "daylight_through_a_10_nm_film_percent": 36, "width_of_hyperbolic_range_eV": 0.0, "absorption_of_a_small_sphere_in_water_um2_per_um3": {"400 to 700 nm": 21, "700 to 1350 nm": 1.6}, "mean_interband_ε2_from_800_to_2500_nm": 78}, "ground_state": {"method": "r²SCAN", "program": "dft", "energy_above_hull_meV_per_atom": 0, "magnetic_order": "none"}, "notes_on_the_results": {"notes": ["The free electrons' plasma energy is 5.15 eV (4.9 along a, 5.2 along b and 5.3 along c). The mean ε₁ first rises through zero at 5.79 eV, but with an ε₂ of 4.4 that is too damped to count as a plasmon. With such a loss a zero counts only if its width is under a fifth of its energy, and this one's width is more than that energy. The mean ε has no plasmon up to 21 eV.", "Up to 8 eV, the mean ε₂ of the transitions between bands has a local peak of 10 at 2.6 eV. It is already over 1 at 0.3 eV, the lowest energy that is looked at, so no onset is given.", "At 633 nm, depending on the polarisation, it reflects 83% along a, 81% along b and 80% along c, a contrast of 3 points.", "The absorption of a small sphere of it in water has no strong, clear peak between 0.5 and 5 eV, but rises to 83 μm² per μm³ by 5 eV. The sphere's plasmon needs ε₁ near −3.5 and a small ε₂.", "From 7.18 eV to 8 eV, the highest that is looked at, ε₁ is negative for one polarisation and positive for another, and that is the widest of several such stretches. But to count as hyperbolic it has to be larger in size than ε₂ in both, and no such range is 0.05 eV wide. Within that stretch it comes nearest at 7.94 eV, where ε is 0.20 + 3.9i along a, −0.19 + 3.7i along b and −0.17 + 3.7i along c."]}, "run_times": {"this_property": ["r²SCAN single point with independent-particle optics (16 atoms, 216 k-points, 80 empty bands): 44 min on 16 vCPUs (AMD EPYC)."]}}